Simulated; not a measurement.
{"property": "capture of carriers at a defect's level", "host": "zinc-blende GaAs", "formula": "GaAs", "space_group": "F-43m", "defect": "Mg on a site of Ga next to Si on a site of As", "symbol": "Mg_Ga–Si_As", "level": "(0/-1)", "series": ["Capture at the levels of Mg_Ga–Si_As in zinc-blende GaAs", "Capture at the (0/-1) level of Mg_Ga in zinc-blende GaAs, alone and with a neighbouring defect", "Capture at the (0/-1) level of Si_As in zinc-blende GaAs, alone and with a neighbouring defect"], "method": "Every value is calculated by DFT, and not measured, in our plane-wave PAW DFT code. Each is under its method's name: the screened hybrid HSE06; DD-r²SCAN, which is r²SCAN with a share of 1/ε∞ = 0.086 of unscreened exact exchange; the middle-range hybrid HISS; or plain r²SCAN, whose gap is too narrow. The cell has 216 sites, on r²SCAN's lattice, with one mean-value k-point and smooth cutoffs centred on 300 eV (HSE06 and HISS) and 360 eV (DD-r²SCAN and r²SCAN). The defect's runs and the band edges take large frozen cores for As. Each charge's start came from a search of many sites, shapes and spins in r²SCAN and HSE06, on an earlier build. HSE06 relaxed those starts. To find two states that a downhill path joins, one charge's structure is then given the other charge and relaxed. Each method relaxed both states at those spins, and followed each along the line through the minima, with closed shells kept unpolarised. Lower electronic states were searched for at both minima's structures, and not at the other points. The points take a looser SCF tolerance than the default, which moved a test's energy by under 0.2 meV. Where the carrier leaves its orbital on the defect, the difference of the two curves is extended as a straight line. Levels have Kumagai and Oba's correction (Phys. Rev. B 89, 195205), and count from that method's own band edges. The ions beyond the cell are added, as a second vibration that a point charge displaces, to the relaxation energies, Huang–Rhys factors, light, barriers and cross-sections. Cross-sections follow Alkauskas, Yan and Van de Walle (Phys. Rev. B 90, 075202), on each method's anharmonic curves. All take HSE06's electron–phonon coupling with the bands within 26 meV of the edge, uncorrected for the cell's charge, and a point charge's Sommerfeld factor at HSE06's harmonic mean mass. That analysis is by our own code. There is no spin–orbit coupling, dispersion term, vibrational entropy or narrowing of the gap by vibrations.", "lab_check": {"result": "This kind missed most of the marks that were set before it was compared with measurements. Only its levels passed. The figures are HSE06's, mostly for Si, Ge and GaN, and no gate oxide or silicon nitride was checked.", "levels": "Passed in HSE06 and DD-r²SCAN, and missed in the other two. 55 of 57 were found, and missed by 0.13 eV on average (10% of the gap), and by up to 0.67. DD-r²SCAN's missed by 0.13, HISS's by 0.18 and r²SCAN's by 0.28. Differences within a host missed by 0.14 eV, which is 90% of their mean size, though those over 0.2 eV had the right sign in 93% of pairs. The only three in oxides (Ga₂O₃ and ZnO) were all about 0.4 eV too shallow (34 to 71% of their depth). HSE06's gaps of GaN and AlN are 8% too narrow, and the other hybrids' 5 to 16% too wide. Oxides' gaps may be further off.", "relaxation_energies": "Missed. 20 were too large by 0.17 eV on average (53% of the measured mean), as an offset and not a factor, and the other hybrids' were larger still. In GaN about 0.07 eV of that comes from how the measured ones are defined. Changes within a host were good to 28%, and those over 0.1 eV had the right sign in 96% of pairs. Ten phonon energies were 37% too low, largely as they leave out the ions beyond the cell.", "light": "Missed. All 16 energies were too low, by 0.45 eV on average (17%; DD-r²SCAN's missed by 12% and HISS's by 11%) and by up to 1.3 in ZnO, though changes over 0.2 eV within a host all had the right sign. Ten widths in GaN were within 11% on average, but their order was unreliable.", "cross_sections": "Missed badly. 30 of 44 got a value. The 16 that release under three times their relaxation energy were off by a median factor of 10, and by up to 10⁵. The other 14 were off by a median factor of about 6,000, and by up to 10¹⁰ or more, nearly all too low, as were all 7 at attractive centres.", "barriers": "Missed. The cross-sections' own had a value for only 11, which missed by 0.02 eV on average, or as much as their size. Of the 16 classical barriers on the curves, 8 were under 0.1 eV, and the rest were 0.12 to 2.3 eV. So a high barrier or a small cross-section here doesn't show that the real capture is slow."}, "known_error": "A random sample, of 69 levels of 25 defects, was repeated in HSE06 in a cell about twice as large, at one k-point. In gaps over 2 eV the levels moved by 0.3% of the gap on average, the relaxation energies by 1.5% of their mean and the barriers by 5% of theirs. In narrower gaps those were 1.3%, 7% and 27%, the last mostly in a few cases. Cross-sections typically moved under twofold, but at worst by over 10⁵ (in Ge). By the later, fuller set of those repeats, about one in nine distances between the minima, and one in seven Huang–Rhys factors, moved by 10% or more. Searching 26 crossings in all coordinates changed their barriers by about 20% of their mean, and lowered 5 by over 0.1 eV. In a small cell, VASP's HSE06 repeated 172 sums of the two relaxation energies to 0.3% of their mean in the wider gaps, and to 0.5% in the narrower. In one more it ended in another electronic state, and was 55% higher. A barrier that rests on an extended curve is rough. Searching 61 defects again, with three times the random moves, found a lower state at 7 of their 183 stable charges (4%).", "definitions": "Q is the mass-weighted distance along the straight line from the higher charge's minimum (x = 0) to the lower's (x = 1). A charge's relaxation energy is its energy at the other's structure above its own minimum. Its phonon energy is from the cell's curvature along Q about that minimum, and its Huang–Rhys factor counts the phonons in its relaxation. A barrier on the curves is the least classical energy at which the two states meet, with the carrier at its band's edge. Tunnelling or a crossing off the line can make a real activation energy far lower, and a repulsive centre's field adds to it. Marcus's is (released − λ)²/4λ, for the mean relaxation energy λ, where the two are within twofold. A capture is inverted if it releases more than the final charge's relaxation energy. Light's energies are vertical ones, between the level and that band's edge. They're given where they lie in the gap and both charges keep the carrier on the defect, and don't show that it glows. A width is at half height, for a Gaussian. It takes one vibration along the line for all those in the cell, and so is narrower than they would give wherever soft and stiff ones both take part. A cross-section is for direct capture by many phonons alone, into one final structure, and is the coefficient over √(3kT/m), with the density-of-states mass. It leaves out capture through excited or hydrogen-like states, other vibrations, Auger capture and light, so a real one can be far larger. The carrier is taken to be in its band, though many oxides trap holes by themselves. A host's atom between the sites, with an empty site beside it, has sometimes just swung aside by about 1 Å, with its bonds whole. A small v is a vacancy.", "notes_with_values_in_HSE06_unless_they_name_another_method": ["Some of these results are doubtful; see the notes after them."], "band_gap_eV": {"HSE06": 1.35, "DD-r²SCAN": 1.35, "HISS": 1.72, "r²SCAN": 0.96}, "level_above_valence_band_eV": {"HSE06": 0.17, "DD-r²SCAN": 0.15, "HISS": 0.21, "r²SCAN": 0.08}, "distance_between_the_minima_u½Å": {"HSE06": 1.51, "DD-r²SCAN": 1.17, "HISS": 1.92, "r²SCAN": 0.89}, "longest_move_of_an_atom_Å": {"HSE06": 0.14, "DD-r²SCAN": 0.1, "HISS": 0.2, "r²SCAN": 0.06}, "part_of_each_relaxation_energy_from_ions_beyond_the_cell_eV": 0.01, "states": [{"charge": 0, "net_spin_μB": 0, "structure_in_HSE06": "One Mg lies on a 4-fold site of Ga, with 3 As at 2.52 to 2.53 Å and 1 Si at 2.89 Å. One Si lies 0.39 Å from a 4-fold site of As, with 3 Ga at 2.38 Å and 1 Mg at 2.89 Å. Those two atoms are 2.89 Å apart.", "relaxation_energy_eV": {"HSE06": 0.1, "DD-r²SCAN": 0.07, "HISS": 0.18, "r²SCAN": 0.04}, "phonon_energy_meV": {"HSE06": 18, "DD-r²SCAN": 17, "HISS": 19, "r²SCAN": 17}, "Huang_Rhys_factor": {"HSE06": 5.2, "DD-r²SCAN": 3.3, "HISS": 8.9, "r²SCAN": 2.1}}, {"charge": -1, "net_spin_μB": 1, "structure_in_HSE06": "One Mg lies on a 4-fold site of Ga, with 3 As at 2.53 to 2.54 Å and 1 Si at 2.68 Å. One Si lies on a 4-fold site of As, with 3 Ga at 2.37 Å and 1 Mg at 2.68 Å. Those two atoms are 2.68 Å apart.", "relaxation_energy_eV": {"HSE06": 0.15, "DD-r²SCAN": 0.09, "HISS": 0.3, "r²SCAN": 0.05}, "phonon_energy_meV": {"HSE06": 24, "DD-r²SCAN": 22, "HISS": 29, "r²SCAN": 20}, "Huang_Rhys_factor": {"HSE06": 6.3, "DD-r²SCAN": 3.9, "HISS": 10.0, "r²SCAN": 2.3}}], "electron_capture": {"reaction": "Mg_Ga–Si_As(0) + e⁻ → Mg_Ga–Si_As(-1)", "centre": "neutral", "energy_released_eV": {"HSE06": 1.18, "DD-r²SCAN": 1.19, "HISS": 1.5, "r²SCAN": 0.88}, "barrier_rests_on_an_extended_curve_in": "HSE06, DD-r²SCAN, HISS and r²SCAN", "barrier_on_the_curves_eV": {"HSE06": "1.3 to 2.0, by where the extension begins", "DD-r²SCAN": 2.27, "HISS": "1.0 to over 2.5, by where the extension begins", "r²SCAN": 1.73}, "Marcus's_barrier_eV": {"HSE06": 2.2, "DD-r²SCAN": "over 2.5", "HISS": 1.7, "r²SCAN": "over 2.5"}, "emitted_light_eV": {"HSE06": 1.03, "DD-r²SCAN": 1.1, "HISS": 1.21, "r²SCAN": 0.83}, "its_width_at_0_K_eV": {"HSE06": 0.15, "DD-r²SCAN": 0.12, "HISS": 0.21, "r²SCAN": 0.09}, "absorbed_light_that_frees_the_carrier_eV": {"HSE06": 1.28, "DD-r²SCAN": 1.26, "HISS": 1.68, "r²SCAN": 0.92}, "direct_multiphonon_cross_section_at_300_K_cm²": {"DD-r²SCAN": "under 1e-24", "r²SCAN": "under 1e-24"}, "in_HSE06": {"coupling_eV_per_u½Å": 0.0029, "coupling_taken_at": "Mg_Ga–Si_As(-1)", "Sommerfeld_factor_at_300_K": 1.0}}, "hole_capture": {"reaction": "Mg_Ga–Si_As(-1) + h⁺ → Mg_Ga–Si_As(0)", "centre": "attractive", "energy_released_eV": {"HSE06": 0.17, "DD-r²SCAN": 0.15, "HISS": 0.21, "r²SCAN": 0.08}, "barrier_rests_on_an_extended_curve_in": "HSE06, DD-r²SCAN, HISS and r²SCAN", "barrier_on_the_curves_eV": {"HSE06": 0.02, "DD-r²SCAN": 0.04, "HISS": 0.0, "r²SCAN": 0.01}, "Marcus's_barrier_eV": {"HSE06": 0.0, "DD-r²SCAN": 0.02, "HISS": 0.0, "r²SCAN": 0.0}, "emitted_light_eV": {"HSE06": 0.07, "DD-r²SCAN": 0.09}, "absorbed_light_that_frees_the_carrier_eV": {"HSE06": 0.32, "DD-r²SCAN": 0.24, "HISS": 0.51, "r²SCAN": 0.13}, "doubts_on_the_cross_section": "A value over 7.3e-14 cm² passes what s-wave scattering allows at 300 K, so it only shows that the capture is very fast.", "direct_multiphonon_cross_section_at_300_K_cm²": {"HSE06": 1.7e-13, "DD-r²SCAN": 8.1e-14, "HISS": 2.7e-13, "r²SCAN": 1.3e-13}, "its_range_among_the_hybrids_in_decades": 0.5, "in_HSE06": {"coupling_eV_per_u½Å": 0.032, "coupling_taken_at": "Mg_Ga–Si_As(0)", "Sommerfeld_factor_at_300_K": 4.5, "coefficient_at_300_K_cm³_per_s": 2.6e-06, "cross_section_cm²": {"150 K": 2.8e-13, "450 K": 1.2e-13}, "its_activation_energy_near_300_K_eV": -0.02}}, "agreement_between_methods": {"the_level_lies": {"in the gap's lower half": "HSE06, DD-r²SCAN, HISS and r²SCAN"}, "the_lower_barrier_on_the_curves_is": {"the hole's": "DD-r²SCAN and r²SCAN"}, "the_electron's_capture_is": {"inverted": "HSE06, DD-r²SCAN, HISS and r²SCAN"}, "the_hole's_capture_is": {"inverted": "HSE06, DD-r²SCAN, HISS and r²SCAN"}, "range_of_λ_among_the_hybrids_as_percent_of_its_mean": 107}, "atoms_in_HSE06": {"orbital_that_takes_the_carrier": "By Löwdin's projections at x = 0.5 and one k-point, which can make like atoms differ, it has 40% on Si1 (mostly p), 5% on As4 (mostly p) and 5% on As5 (mostly p), and 12% on the half of the atoms that is furthest from the defect.", "bonds_and_near_distances_that_change_most_Å_from_0_to_-1": ["Mg1–Si1 2.889 → 2.680", "As4–Ga3 2.508 → 2.481", "Ga2–As5 2.508 → 2.482", "Ga6–As4 2.471 → 2.447", "Ga5–As5 2.471 → 2.447", "Ga4–As2 2.456 → 2.433"], "columns": "atom | place at x = 0, in Å from the defect's middle | move to x = 1, in Å | moments at x = 0 and 1, in μB | Bader charges likewise", "nearest_atoms": ["Mg1 | -0.84 -0.83 -0.84 | 0.04 0.03 0.04 | 0.00 0.12 | 1.52 1.54", "Si1 | 0.84 0.83 0.84 | -0.09 -0.08 -0.08 | 0.00 0.43 | -0.42 -0.56", "Ga1 | 2.02 -0.86 2.02 | -0.01 0.04 -0.01 | 0.00 0.03 | 0.65 0.65", "Ga2 | 2.00 1.99 -0.89 | 0.01 0.01 0.06 | 0.00 0.03 | 0.64 0.65", "Ga3 | -0.89 1.99 2.00 | 0.06 0.01 0.01 | 0.00 0.03 | 0.64 0.65", "As1 | -2.25 0.70 -2.25 | 0.00 -0.03 0.00 | 0.00 0.02 | -1.09 -1.07", "As2 | 0.71 -2.25 -2.24 | -0.03 -0.01 -0.01 | 0.00 0.03 | -1.07 -1.06", "As3 | -2.24 -2.25 0.71 | -0.01 -0.01 -0.03 | 0.00 0.03 | -1.07 -1.06", "As4 | 0.60 3.42 3.43 | -0.01 0.02 0.01 | 0.00 0.04 | -0.78 -0.80", "As5 | 3.43 3.42 0.60 | 0.01 0.02 -0.01 | 0.00 0.04 | -0.78 -0.80", "Ga4 | -0.77 -3.63 -3.63 | 0.00 -0.01 -0.01 | 0.00 0.01 | 0.81 0.81", "Ga5 | 4.86 4.85 -0.82 | 0.01 0.01 0.02 | 0.00 0.01 | 0.80 0.81", "Ga6 | -0.82 4.85 4.86 | 0.02 0.01 0.01 | 0.00 0.01 | 0.80 0.81"]}, "curves_in_HSE06": {"columns": "x | Q in u½Å | the cell's energy in eV above its own minimum, of Mg_Ga–Si_As(0) | of Mg_Ga–Si_As(-1). Brackets mark a point that the curve leaves out, as one charge's electrons are changing their state there or before it, and a dash one that wasn't obtained.", "points": ["-5.10 | -7.73 | 2.591 | –", "-3.80 | -5.75 | 1.407 | (2.306)", "-2.56 | -3.88 | 0.618 | (1.387)", "-1.28 | -1.94 | 0.147 | 0.634", "0.00 | 0.00 | 0.000 | 0.137", "0.25 | 0.38 | 0.005 | 0.079", "0.50 | 0.76 | 0.021 | 0.036", "0.75 | 1.14 | 0.048 | 0.009", "1.00 | 1.51 | 0.085 | 0.000", "1.98 | 2.99 | (0.353) | 0.163", "2.83 | 4.29 | (0.827) | 0.642", "3.61 | 5.46 | (1.566) | 1.436", "4.43 | 6.72 | – | 2.847"]}, "host_crystal": {"primitive_cell_Å": ["2.8340 -2.8341 0.0000", "-2.8340 0.0000 -2.8340", "2.8340 2.8341 0.0000"], "supercell_matrix": [[3, 6, 3], [3, 0, 3], [3, 0, -3]], "nearest_image_Å": 17, "means_over_directions_in_r²SCAN": {"optical_permittivity": 11.67, "static_permittivity": 13.6, "mean_longitudinal_optical_phonon_meV": 36}, "masses_of_one_band_and_valley_in_HSE06": {"electron": {"density_of_states": 0.061, "harmonic_mean": 0.061}, "hole": {"density_of_states": 0.58, "harmonic_mean": 0.13}}}, "notes_on_the_results": {"notes_with_values_in_HSE06_unless_they_name_another_method": ["In the search for starts this pair at -1 lay above its separated parts at every Fermi level, so there it isn't bound, and would last only while they can't move.", "In HSE06 and HISS the range of the electron's barrier includes an extension from a point at which two orbitals seem to mix, which tends to be too high.", "In this host bonds that should be equal can come out slightly unequal. "]}, "run_times": ["HSE06 relaxation and search for lower electronic states in our DFT code, 3 runs (216 atoms): 31 s each on one H100.", "HSE06 in our DFT code: both charges' relaxations, the points of both curves, and the searches for lower electronic states (216 atoms): 310 s on one H100.", "HSE06 relaxation of the perfect supercell, and band edges in the primitive cell, in our DFT code (216 atoms): 13 s on one H200.", "HSE06 electron–phonon couplings with the band edges in our DFT code (216 atoms): 194 s on one H100.", "DD-r²SCAN in our DFT code: both charges' relaxations, the points of both curves, and the searches for lower electronic states (216 atoms): 459 s on one H100.", "DD-r²SCAN relaxation of the perfect supercell, and band edges in the primitive cell, in our DFT code (216 atoms): 17 s on one H100.", "HISS in our DFT code: both charges' relaxations, the points of both curves, and the searches for lower electronic states (216 atoms): 379 s on one H100.", "HISS relaxation of the perfect supercell, and band edges in the primitive cell, in our DFT code (216 atoms): 24 s on one H100.", "r²SCAN in our DFT code: both charges' relaxations, the points of both curves, and the searches for lower electronic states (216 atoms): 2,686 s on 32 vCPUs (AMD EPYC 9755).", "r²SCAN relaxation of the perfect supercell, and band edges in the primitive cell, in our DFT code (216 atoms): 34 s on 32 vCPUs (AMD EPYC)."]}